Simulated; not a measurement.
{"formula": "Ni2Zn3Si", "space_group": "Fd-3m", "property": "vacancy", "of": {"defect": "Zn vacancy", "charge": 0}, "method": {"name": "r²SCAN supercell, relaxed in a fixed cell", "program": "dft", "known_error": "In 25 pure metals the vacancy's energy was 0.3 eV from the measured one on average and up to 1.1 eV off; no alloy or metallic compound was checked, and of magnetic compounds only two oxides, whose O vacancies were 0.3 and 0.9 eV too high."}, "notes": ["It is in a supercell of 96 atoms that repeats every 10.6 Å.", "In the compound the chemical potential of Zn is at most its element's, and wherever it is lower, the vacancy costs less by as much."], "values": {"formation_energy_with_its_atom_put_in_its_element_eV": 1.19, "the_same_with_no_atom_moved_eV": 1.31, "element_as": "hcp Zn (space group P6_3/mmc)", "change_of_net_moment_muB": 0.0}, "structure": {"origin_choice": 2, "cell": {"a": 10.591}, "sites": [["Ni", "32e", 0.2113, 0.2113, 0.2113], ["Zn", "48f", 0.4377, 0.125, 0.125], ["Si", "16c", 0, 0, 0]], "relaxed_in": "r²SCAN", "starting_structure": "a calculated one from the Materials Project"}, "ground_state": {"method": "r²SCAN", "program": "dft", "energy_above_hull_meV_per_atom": 0, "magnetic_order": "none"}, "notes_on_the_results": {"notes": ["Relaxing moves the nearest atoms: 4 Ni by 0.04 Å outwards on average; 2 Si by 0.08 Å inwards; 8 Zn by 0.07 Å inwards on average.", "A learned potential (PET-OMat) gave DFT its first guess, and found no other low minimum by pushing the atoms around this vacancy."]}, "run_times": {"this_property": ["The learned potential PET-OMat, relaxations of a supercell with a vacancy (95 atoms, 1 defect position): 36 s on 16 vCPUs (Intel Xeon).", "r²SCAN relaxation in a fixed cell, 2 runs (3×3×3 k-mesh, 4 steps): 2.3 min (96 atoms) and 2.7 min (95 atoms) on 16 vCPUs (Intel Xeon).", "r²SCAN single point, 5 runs: from 15 s (24 atoms, 8×8×8 k-mesh) to 9.9 min (95 atoms, 128 k-points) on 16 vCPUs (Intel Xeon), summing to 20 min.", "r²SCAN single point (24 atoms, 108 k-points): 20 s on 4 vCPUs (Intel Xeon).", "Together these used 6.8 vCPU-hours.", "Its runs, timed or not, include those on the perfect crystal, but not any shared ones behind its element's energy."]}}